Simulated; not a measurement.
{"formula": "LiAc2CoO6", "space_group": "I4/mmm", "property": "band gap", "method": {"name": "HSE06, without phonons or spin–orbit coupling, but for the values that name the coupling", "program": "dft", "known_error": "In our tests on 44 magnetic insulators of 3d metals, HSE06 missed the measured gap, mostly an edge of absorption, by 0.7 eV on average, and was usually too wide."}, "notes": ["Whether the gap is direct is judged in the zone of the magnetic cell, which is twice as large as the crystal's primitive cell and folds its bands.", "That is with the moments along c, and is only an estimate, since a magnet's band edges may be other states in the two methods.", "The remaining notes are on the crystal's structure and ground state.", "r²SCAN+U can choose the wrong magnetic order, or give one to a crystal that really has none.", "With a U, an order of the d orbitals can distort a crystal far more than it really does."], "values": {"band_gap_eV": 1.75, "gap_type": "indirect", "least_direct_gap_eV": 2.0, "band_gap_with_spin_orbit_eV": 1.65, "sizes_of_the_largest_moments_within_atomic_spheres_μB": {"Co": 1.79}}, "structure": {"cell": {"a": 5.483, "c": 7.832}, "sites": [["Li", "2a", 0, 0, 0], ["Co", "2b", 0, 0, 0.5], ["Ac", "4d", 0, 0.5, 0.25], ["O", "4e", 0, 0, 0.2611], ["O", "8h", 0.2625, 0.2625, 0]], "relaxed_in": "r²SCAN+U (U = 2.3 eV on Co)", "starting_structure": "a calculated one from the Alexandria database"}, "ground_state": {"method": "r²SCAN+U", "program": "dft", "energy_above_hull_meV_per_atom": 0, "band_gap_eV": 0.81, "band_gap_with_spin_orbit_eV": 0.71, "magnetic_order": "antiferromagnetic"}, "notes_on_the_results": {"notes": ["The gap with spin–orbit coupling is HSE06's, less the 0.10 eV that the coupling takes from the gap in r²SCAN+U on this structure.", "The remaining notes are on the crystal's structure and ground state.", "The crystal's structure is within 0.1 Å of space group Fm-3m.", "The crystal's relaxation began in space group Fm-3m with 10 atoms in the primitive cell, and didn't keep that symmetry."]}, "run_times": {"this_property": ["HSE06 single point with band energies (20 atoms, 32 k-points, bands at 3 k-points, spin-polarised): 2.6 min on 32 vCPUs (Intel Xeon)."]}}